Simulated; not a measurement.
{"formula": "Cu3TaS4", "space_group": "P-43m", "property": "core-level shift in X-ray photoemission", "of": {"line": "S 2p", "reference": "2H-TaS₂, in space group 194"}, "method": {"name": "r²SCAN without spin–orbit coupling, with a core electron taken out of one atom in a supercell of 32 atoms, and the valence electrons relaxed (ΔSCF). Our own script subtracts the reference crystal's result", "program": "VASP 6.6.1, with our DFT code and pydefect 0.10.1 for a charged supercell's images", "known_error": "In our tests on 31 lines of mostly covalent crystals with a gap and no oxygen or halogen, it missed the measured shifts by 0.3 eV on average, usually too high, and by about 0.9 in diamond, AlN and ZnS, while in ionic oxides most shifts were about 1 eV too high."}, "notes": ["The hole leaves the supercell charged. The screening part includes a correction of +0.41 eV for its periodic images, with the electrons' permittivity of 5.8 that our DFT code gives in r²SCAN.", "Counted from the valence band's top, as the known error's measurements of such crystals are too, a shift tells as much of that top as of the atom's charge. Counted from the Fermi level, as most spectra are, the line would lie higher by up to that top's real distance from the conduction band. The top is r²SCAN's, whose error differs between kinds of state, so a small shift between two crystals with unlike tops may be the functional's.", "A positive shift is a higher binding energy than the reference's. The initial-state part is from the level's depth in the ground state, and the screening part is positive where the hole is screened less well than in the reference. Satellites, vibrations and surfaces are left out.", "The level's depth is from the crystal's own cell, and the screening part from two runs of the supercell with the same settings, with the hole and without. There the hole's atom is a species of its own, and the others may have softer PAW files.", "The reference was calculated at its measured structure.", "The remaining notes are on the crystal's structure and ground state.", "r²SCAN puts Cu's and Ag's filled d levels too high, so such a compound's gap is typically 0.6 to 1.1 eV too narrow, and can close."], "structure": {"cell": {"a": 5.493}, "sites": [["Cu", "3c", 0, 0.5, 0.5], ["Ta", "1b", 0.5, 0.5, 0.5], ["S", "4e", 0.2576, 0.2576, 0.2576]], "relaxed_in": "r²SCAN", "starting_structure": "a calculated one from the Materials Project"}, "values": {"binding_energy_from_the_valence_band_top_eV": 161.77, "binding_energy_shift_eV": 0.96, "initial_state_part_eV": 0.38, "screening_part_eV": 0.58, "counted_from": "the valence band's top", "reference_counted_from": "the Fermi level"}, "ground_state": {"method": "r²SCAN", "program": "our DFT code", "energy_above_hull_meV_per_atom": 0, "magnetic_order": "none"}, "run_times": {"this_property": ["Our DFT code, r²SCAN DFPT permittivity and Born charges with their ground state (8 atoms, 108 k-points, 108-point k-mesh for the density and further k-points of its own for the field's response): 14 s on 4 vCPUs (AMD EPYC).", "pydefect, image-charge correction: 1 s on 4 vCPUs (Intel Xeon).", "Its runs, timed or not, include those on its reference."]}}